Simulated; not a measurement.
{"formula": "Ca3LaP3", "space_group": "P2_13", "property": "orbital make-up of the electronic states", "method": {"name": "r²SCAN, with Löwdin's projections of the states", "program": "our DFT code", "known_error": "In our tests on 61 crystals, our DFT code and VASP agreed within 0.05 eV on a centre and 1 point on a share nine times in ten, but another choice of orbitals often changes a share by 10 to 60% of itself, and typically moves a centre by 0.1 eV, or by 0.3 for an early metal's d and 0.7 for a metal's p."}, "notes": ["Our DFT code projects the states on free atoms' orbitals, made orthogonal by Löwdin's method, and our own script averages over energy, so counts and shares are approximate.", "A shell's centre is the mean energy of the middle 80% of its filled states, over all its element's atoms, and its marks are the means around their 10% and 90% points. Its count includes its share of the bonds, so a formally empty shell has one too.", "Energies are from the valence-band top, and states are counted down to −12 eV, or −17 for La 5d and P 3p. A shell may have gaps between its marks, so its centre is a mean and needn't be a level. Weight in a distant band can pull a mark far out, and the centre too.", "The shares of the highest filled and the lowest empty state are means over any states that are degenerate with them. Those within 0.3 eV can differ, since a flatter band nearby can outweigh that state.", "The rest of the states lies in shells that aren't named, such as most elements' outer s, or in no orbital, as between the atoms. Most metals' empty p shells aren't projected on, so their neighbours' counts and shares take in part of that weight.", "The empty d shell of Ca is projected on for the shares, and not for the counts.", "The d shells of Ca and La are wide enough to take in part of the neighbours' states, so their weight in the filled states can be too high.", "The f shell of La is empty in the free atom, so its count is mixed in from other states, and its weight in the filled states depends much on the projection.", "r²SCAN puts the empty f levels of La too low, so their share of the lowest empty states can be too high.", "The remaining notes are on the crystal's structure and ground state.", "The gap in r²SCAN is typically 20 to 30% too narrow, by our tests."], "structure": {"cell": {"a": 8.844}, "sites": [["Ca", "4a", 0.0648, 0.0648, 0.0648], ["Ca", "4a", 0.5688, 0.5688, 0.5688], ["Ca", "4a", 0.8123, 0.8123, 0.8123], ["La", "4a", 0.3151, 0.3151, 0.3151], ["P", "12b", 0.0002, 0.2501, 0.3761]], "relaxed_in": "r²SCAN", "starting_structure": "a calculated one from the Alexandria database"}, "values": {"filled_shells": {"La 5d": {"electrons_per_atom": 2.1, "centre_eV": null, "lower_mark_eV": null, "upper_mark_eV": -0.9}, "La 4f": {"electrons_per_atom": 0.2, "centre_eV": -1.08, "lower_mark_eV": -3.8, "upper_mark_eV": -0.4}, "P 3p": {"electrons_per_atom": 4.6, "centre_eV": -1.49, "lower_mark_eV": -2.7, "upper_mark_eV": -0.6}}, "shares_within_0.3_eV_of_the_valence_band_top_percent": {"P 3p": 78, "Ca 3d": 10, "La 4f": 4, "La 5d": 4, "the rest": 3}, "shares_within_0.3_eV_of_the_conduction_band_bottom_percent": {"La 5d": 43, "Ca 3d": 40, "P 3p": 5, "La 4f": 3, "the rest": 9}, "shares_of_the_highest_filled_state_percent": {"P 3p": 85, "La 4f": 6, "Ca 3d": 4, "La 5d": 2, "the rest": 3}, "shares_of_the_lowest_empty_state_percent": {"Ca 3d": 46, "La 5d": 45, "La 4f": 2, "P 3p": 2, "the rest": 5}}, "ground_state": {"method": "r²SCAN", "program": "our DFT code", "energy_above_hull_meV_per_atom": 0, "magnetic_order": "none"}, "notes_on_the_results": {"notes": ["Part of La 5d lies far down, among the s bands, which pull its lower mark down to −8.4 eV, and can pull its centre too, which comes out at −2.45 eV, so neither is given as a value."]}, "run_times": {"this_property": ["Our DFT code, r²SCAN single point with density of states, 2 runs (28 atoms, 3×3×3 k-mesh, 7×7×7 k-mesh for the density of states): 56 to 69 s each on 16 vCPUs (AMD EPYC).", "Of these, the runs added for the analysis of the shells (methods run: r²SCAN) used 15 vCPU-minutes.", "Of these, the runs added for the analysis of the band edges (methods run: r²SCAN) used 18 vCPU-minutes.", "A calculation may also rest on runs that weren't added for it."]}}